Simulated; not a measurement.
{"formula": "Ba3Sb2", "space_group": "P-3m1", "property": "band gap", "method": {"name": "HSE06, without phonons or spin–orbit coupling, but for the values that name the coupling", "program": "dft", "known_error": "In our tests on 27 semiconductors to which it gave under 1 eV, HSE06 missed the measured gap by 0.2 eV on average."}, "notes": ["The change that spin–orbit coupling makes to the gap is from HSE06 made self-consistent with it."], "caution": "The crystal's structure or ground state is in some doubt; see the notes after the results.", "structure": {"cell": {"a": 5.888, "c": 7.326}, "sites": [["Ba", "1a", 0, 0, 0], ["Ba", "2d", "1/3", "2/3", 0.3027], ["Sb", "2d", "1/3", "2/3", 0.7877]], "relaxed_in": "r²SCAN+rVV10", "starting_structure": "a calculated one from the Alexandria database"}, "values": {"band_gap_eV": 0.64, "gap_type": "indirect", "valence_top_at": "Γ", "conduction_bottom_at": "K", "least_direct_gap_eV": 1.06, "least_direct_gap_at": "K", "band_gap_with_spin_orbit_eV": 0.61, "least_direct_gap_with_spin_orbit_eV": 1.01}, "ground_state": {"method": "r²SCAN+rVV10", "program": "dft", "energy_above_hull_meV_per_atom": 23, "band_gap_eV": 0.4, "band_gap_with_spin_orbit_eV": 0.37, "magnetic_order": "none"}, "notes_on_the_results": {"notes": ["The remaining notes are on the crystal's structure and ground state.", "The crystal's relaxation began in space group C2/m with 15 atoms in the primitive cell, and ended within 0.03 Å of the higher symmetry of space group P-3m1.", "The crystal lies 23 meV per atom above another structure of this formula, one from our own calculations in space group Pnma."]}, "run_times": {"this_property": ["HSE06 single point with band energies (5 atoms, 100 k-points, bands at 1 k-point): 14 s on 16 vCPUs (AMD EPYC).", "HSE06 single point (5 atoms, 18 k-points): 7 s on 16 vCPUs (AMD EPYC).", "HSE06+SOC single point (5 atoms, 18 k-points): 24 s on 16 vCPUs (AMD EPYC).", "Together these used 12 vCPU-minutes."]}}